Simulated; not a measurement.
{"formula": "AgGeTeO6", "space_group": "C2/c", "property": "refractive index and optical absorption", "method": {"name": "r²SCAN by independent particles, moved to HSE06's gap, without excitons, local fields, phonons or spin–orbit coupling", "program": "dft", "known_error": "We have no test on magnets, and in our tests on 54 other crystals with direct gaps over 1.2 eV, it missed the refractive index measured below the gap by 3% on average."}, "notes": ["The onsets share the error of HSE06's gap. We have no test on such magnets, and in our tests on 44 magnetic insulators of 3d metals HSE06 missed the measured gap by 0.7 eV on average.", "The remaining notes are on the crystal's structure and ground state.", "r²SCAN can choose the wrong magnetic order, or give one to a crystal that really has none."], "caution": "Some of these results are doubtful; see the notes after them.", "values": {"refractive_index_at_long_wavelengths": 2.36, "electronic_permittivity": 5.57, "refractive_index_at_589_nm": 3.32, "refractive_index_at_589_nm_by_polarisation": {"along b": 2.66, "at 43° from a": 2.94, "at 46° from c": 4.17}, "birefringence_at_long_wavelengths": 0.428, "birefringence_at_589_nm": 1.515, "abbe_number": null, "onset_of_direct_absorption_at_1_per_μm_eV": 2.18, "onset_above_band_gap_eV": 0.09, "onset_of_direct_absorption_at_10_per_μm_eV": 2.25, "direct_absorption_at_589_nm_per_μm": 0, "efficiency_of_an_ideal_solar_cell_0.5_μm_thick_by_direct_absorption_percent": 18.4}, "structure": {"cell": {"a": 5.027, "b": 8.854, "c": 9.692, "beta": 93.04}, "sites": [["Ag", "4a", 0, 0, 0], ["Ge", "4e", 0, 0.3635, 0.25], ["Te", "4e", 0, 0.6972, 0.25], ["O", "8f", 0.1408, 0.4734, 0.8577], ["O", "8f", 0.1939, 0.2201, 0.3556], ["O", "8f", 0.1968, 0.154, 0.8622]], "relaxed_in": "r²SCAN", "starting_structure": "a calculated one from the Alexandria database"}, "ground_state": {"method": "r²SCAN", "program": "dft", "energy_above_hull_meV_per_atom": 7, "magnetic_order": "antiferromagnetic", "kind_of_order_is_decided_in_this_method": false}, "notes_on_the_results": {"notes": ["Every transition is moved up by 1.37 eV, which makes the least direct gap 2.11 eV, as in HSE06. The band gap in HSE06 is 2.08 eV, and without phonons nothing is absorbed between the two.", "The transition across r²SCAN's least direct gap is forbidden or nearly so: its Kane energy 2|p|²/m is under 0.01 eV. No transition at that point up to 3.0 eV higher has a mean Kane energy of 1 eV.", "The polarisations' onsets lie close together: their spread, from where one reaches 1 per μm to where all do, is 0.04 eV.", "Up to 9 eV, the mean ε₂, smoothed, has peaks of 13 at 2.4 eV, 3.3 at 4.1 eV and 1.7 at 6.5 eV.", "The mean index doesn't rise from 656 nm to 486, where it is 2.86 and 2.06, so it has no Abbe number.", "Sunlight (AM1.5G) offers 12.8 mA/cm² above the band gap of 2.08 eV, of which a film 500 nm thick on a mirror, with no reflection at its front, absorbs 11.2. With only the radiative loss of a perfect absorber with that gap, a film's efficiency would be 18.4%. That is as uncertain as the absorption near the edge.", "The shift exceeds the gap that it corrects, so the strength of the absorption near the edge is uncertain. Where that absorption is strong, the index is uncertain too, even at long wavelengths. In a magnet one shift for all transitions is crude, and those within an ion's own shell, which colour many such crystals, are missing. If p, d or f levels of Te form a band edge, spin–orbit coupling mixes them, which can brighten a weak or forbidden transition, though not one that parity forbids.", "The remaining notes are on the crystal's structure and ground state.", "The crystal's relaxation began in space group P-31c with 18 atoms in the primitive cell, and didn't keep that symmetry.", "The magnetic order is undecided, since the states that were compared may fill their orbitals differently.", "Against the structure on which the magnetic orders were first compared, the lowest one's relaxation strains the crystal by up to 2.9% and shifts atoms by up to 0.30 Å.", "Without a U, the gap in r²SCAN of a compound with moments on an open d shell can be several times too narrow."]}, "run_times": {"this_property": ["HSE06 single point with band energies (36 atoms, 16 k-points, bands at 7 k-points, spin-polarised): 1.7 min on 16 vCPUs (AMD EPYC).", "r²SCAN single point with independent-particle optics, 2 runs (36 atoms, 300 k-points, spin-polarised): 90 s (1 k-point for the optics, 45 empty bands) and 1.8 h (98 empty bands) on 16 vCPUs (AMD EPYC).", "Together these used 30 vCPU-hours."]}}